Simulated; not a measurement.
{"formula": "Bi2O3", "space_group": "Pbcn", "property": "refractive index and optical absorption", "method": {"name": "r²SCAN+rVV10 by independent particles, moved to HSE06's gap, without excitons, local fields, phonons or spin–orbit coupling", "program": "dft", "known_error": "In our tests on 54 crystals with direct gaps over 1.2 eV, it missed the refractive index measured below the gap by 3% on average, while Abbe numbers were about a quarter too high, and absorption near the edge was often only half the measured."}, "notes": ["Local fields would lower the index and the absorption most for light polarised perpendicular to its layers. In our tests on four layered semiconductors, that index less the one within the layers was 0.2 to 0.6 too high, so a large birefringence may be half the real one, and a small one many times too small or of the wrong sign. If p, d or f levels of Bi form a band edge, spin–orbit coupling mixes them, which can brighten a weak or forbidden transition, though not one that parity forbids, and can shrink the spread between polarisations.", "The onsets share the error of HSE06's gap. In our tests on 56 compounds of Tl, Pb or Bi, HSE06 without spin–orbit coupling missed the measured gap by 0.5 eV on average, and was usually too wide.", "Coordinates of k are in the reciprocal axes of the conventional cell.", "The remaining notes are on the crystal's structure and ground state.", "Without spin–orbit coupling, a wide gap in r²SCAN+rVV10 of an oxide of Bi is typically within about 10% of the measured edge of absorption.", "With spin–orbit coupling a gap in r²SCAN+rVV10 is usually too narrow, so it needn't be nearer the real one than the gap without."], "caution": "Some of these results are doubtful; see the notes after them.", "values": {"refractive_index_at_long_wavelengths": 2.35, "electronic_permittivity": 5.52, "refractive_index_at_589_nm": 2.46, "refractive_index_at_589_nm_by_polarisation": {"along a": 2.35, "along b": 2.51, "along c": 2.51}, "birefringence_at_long_wavelengths": 0.146, "birefringence_at_589_nm": 0.169, "abbe_number": 17, "onset_of_direct_absorption_at_1_per_μm_eV": 3.81, "onset_above_band_gap_eV": 0.43, "onset_of_direct_absorption_at_10_per_μm_eV": 3.97, "direct_absorption_at_589_nm_per_μm": 0, "efficiency_of_an_ideal_solar_cell_0.5_μm_thick_by_direct_absorption_percent": 0.2}, "measured": ["Measured on Bi2O3 (monoclinic, P21/c): refractive index 2.45 (at 589 nm, only one index listed).", "Measured on Bi2O3 (P21/c): refractive index 2.45 (at 589 nm).", "Measured on Bi2O3 (α (bismite), P21/c): refractive index 2.42 (at 589 nm).", "Measured on Bi2O3 (P21/c): refractive index 2.48 (at 580 nm).", "Measured on Bi2O3 (cubic): refractive index 2.42 (at 589 nm)."], "structure": {"cell": {"a": 9.997, "b": 5.649, "c": 6.034}, "sites": [["Bi", "8d", 0.1029, 0.2463, 0.0333], ["O", "4c", 0, 0.5546, 0.25], ["O", "8d", 0.0998, 0.1284, 0.4063]], "relaxed_in": "r²SCAN+rVV10", "starting_structure": "a calculated one from the Alexandria database"}, "ground_state": {"method": "r²SCAN+rVV10", "program": "dft", "energy_above_hull_meV_per_atom": 48, "magnetic_order": "none"}, "notes_on_the_results": {"notes": ["Every transition is moved up by 0.70 eV, which makes the least direct gap 3.80 eV, as in HSE06. The band gap in HSE06 is 3.38 eV, and without phonons nothing is absorbed between the two.", "The transition across r²SCAN+rVV10's least direct gap, at a point near k = (0.06, 0.23, 0.17), is weak: its Kane energy 2|p|²/m is 0.11 eV, as a mean over polarisations (0.13 along a, 0.19 along b and 0.02 along c). The first transition at that point whose mean Kane energy is 1 eV or more lies 1.06 eV higher.", "Some polarisation reaches 1 per μm at 3.80 eV, and at 3.92 eV all of them do, a spread of 0.13 eV. By axis, it is first reached at 3.80 eV along a, 3.81 eV along b and 3.92 eV along c.", "Up to 11 eV, the mean ε₂, smoothed by 0.1 eV, has peaks of 7.9 at 5.5 eV and 7.3 at 6.9 eV.", "Spin–orbit coupling, which is left out, narrows the least direct gap by 0.37 eV, and may move the onsets by as much. A solar cell's efficiency could be far from this one.", "The remaining notes are on the crystal's structure and ground state.", "The crystal lies 48 meV per atom above another structure of this formula, a measured one (COD 1526458) in space group P2_1/c."]}, "run_times": {"this_property": ["HSE06 single point with band energies (20 atoms, 32 k-points, bands at 3 k-points): 31 s on 16 vCPUs (AMD EPYC).", "r²SCAN+rVV10 single point with independent-particle optics (20 atoms, 75 k-points, 165 bands, k·p interpolation between the k-points): 71 s on 4 vCPUs (AMD EPYC).", "r²SCAN+rVV10 single point with independent-particle optics (20 atoms, 75 k-points, 1 k-point for the optics, 34 empty bands): 30 s on 4 vCPUs (AMD EPYC).", "Together these used 15 vCPU-minutes."]}}